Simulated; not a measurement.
{"formula": "Rb2PuI4Cl2", "space_group": "P-1", "property": "relaxed structure and formation energy", "method": {"name": "r²SCAN+rVV10", "program": "dft", "known_error": "On compounds of Pa to Cm in our tests, with or without rVV10, it missed over 50 measured formation enthalpies by 0.07 to 0.08 eV per atom and 147 volumes by 2.2% on average."}, "notes": ["A learned potential took the relaxation's first steps, and DFT finished it. No distortion of lower symmetry was looked for, except any that an order of spins or orbitals brings, so the crystal may be unstable against one.", "The values with spin–orbit coupling rest on a further run, with no atom moved and the spins started along c. All the others leave it out. With Pa to Cm we haven't tested the coupling's effect on the formation energy against measurement, and it can differ much between functionals and between programs.", "The hull is built from a list of measured and predicted phases of these elements, in the same method. Most of those were relaxed by a learned potential and then loosely by DFT, which in a few left the potential's cell as it was.", "In our tests the cohesive energies of Th to Cm missed by up to 1 eV per atom.", "The density takes Pu's mass number as 244.", "A label such as I1 counts that element's sites, in the structure's order.", "The formation energy is relative to bcc Rb, distorted δ-Pu (not its usual form, antiferromagnetic in r²SCAN+rVV10, unlike the real metal), solid I₂ and Cl₂ molecules.", "Our list of phases has no other structure of this formula, so none was compared.", "A partly filled 5f shell has several states in r²SCAN, and a calculation can end in one that is up to 0.1 eV per atom above the lowest, with another gap and another ranking of the magnetic orders. An order of the 5f electrons can distort a crystal far more here than it really does: in our tests it strained a cubic one by 3.5%.", "The moments on plutonium are the spins alone, without the orbital moment, which opposes the spin and is usually as large or larger. The real moments on plutonium, and their order, may be quite different, or they may vanish.", "Plutonium has no stable isotope, so this crystal is radioactive.", "Its gap is called direct or indirect in the zone of the magnetic cell, which is twice as large as the crystal's primitive cell and folds its bands. r²SCAN puts the filled 5f levels of plutonium too high and the empty ones too low, so the real gap may be much wider than r²SCAN's, as it was by 1.5 to 2 eV in our tests of three dioxides.", "r²SCAN+rVV10 can choose the wrong magnetic order, or give one to a crystal that really has none."], "structure": {"cell": {"a": 6.668, "b": 7.651, "c": 7.706, "alpha": 64.21, "beta": 81.28, "gamma": 84.57}, "sites": [["Rb", "2i", 0.3031, 0.3086, 0.3695], ["Pu", "1a", 0, 0, 0], ["I", "2i", 0.2139, 0.8147, 0.3564], ["I", "2i", 0.2248, 0.3635, 0.8762], ["Cl", "2i", 0.2931, 0.8886, 0.807]], "relaxed_in": "r²SCAN+rVV10", "before_relaxation": {"source": "a calculated one from the Alexandria database", "space_group": "C2/m", "cell": {"a": 13.496, "b": 8.46, "c": 6.929, "beta": 101.83}, "sites": [["Rb", "4i", 0.3324, 0, 0.7222], ["Pu", "2a", 0, 0, 0], ["I", "8j", 0.0969, 0.2549, 0.7967], ["Cl", "4i", 0.1556, 0, 0.2883]]}}, "values": {"formation_energy_eV_per_atom": -1.7, "energy_above_hull_meV_per_atom": 45, "cohesive_energy_eV_per_atom": 3.23, "band_gap_eV": 0.66, "gap_is_direct": true, "least_direct_gap_eV": 0.66, "density_g_per_cm3": 4.72, "volume_Å3_per_atom": 38.86, "magnetic_order": "antiferromagnetic", "kind_of_order_is_decided_in_this_method": true, "net_moment_μB_per_formula_unit": 0.0, "formation_energy_with_spin_orbit_eV_per_atom": -1.702, "band_gap_with_spin_orbit_eV": 0.71, "dimensions_of_bonding": 3, "is_polar": false, "nearest_neighbours_Å": {"Pu–Cl": 2.58, "Pu–I": 2.99, "Rb–Cl": 3.36}, "neighbours": {"Rb": "2 Cl at 3.36 and 3.50 Å and 8 I at 3.73 to 4.30 Å", "Pu": "2 Cl at 2.58 Å (180° apart) and 4 I (2 at 2.99 and 2 at 3.00 Å) [PuCl₂I₄ octahedron]", "I1": "1 Pu at 3.00 Å and 4 Rb (1 at 3.73, 1 at 3.82 and 2 at 3.93 Å)", "I2": "1 Pu at 2.99 Å and 4 Rb at 3.75 to 4.30 Å", "Cl": "1 Pu at 2.58 Å and 2 Rb at 3.36 and 3.50 Å"}, "lowest_mixture_of_other_formulas": [{"formula": "Rb2PuI5", "space_group": "Pnma", "share_of_atoms": 0.444, "formation_energy_eV_per_atom": -1.611, "structure_is_by_analogy": true}, {"formula": "RbI3", "space_group": "Pnma", "share_of_atoms": 0.222, "formation_energy_eV_per_atom": -0.905, "structure_is_from": "the Materials Project"}, {"formula": "Rb2PuCl5", "space_group": "Pnma", "share_of_atoms": 0.222, "formation_energy_eV_per_atom": -2.468, "structure_is_from": "the Materials Project"}, {"formula": "PuCl3", "space_group": "P6_3/m", "share_of_atoms": 0.111, "formation_energy_eV_per_atom": -2.514, "structure_is_from": "the Materials Project"}], "energy_above_that_mixture_meV_per_atom": 45}, "notes_on_the_results": {"notes": ["The crystal's relaxation began in space group C2/m with 9 atoms in the primitive cell, and didn't keep that symmetry.", "Spin–orbit coupling changes the gap by at most a third, and on average narrows the direct gaps by under a third of the least one, so the bands are taken not to be inverted by it."]}, "run_times": {"relaxation_and_ground_state": ["The learned potential PET-OMat, first guess at the structure, which DFT may not use (9 atoms): 12 s on 4 vCPUs (AMD EPYC).", "r²SCAN+rVV10 single point, 5 runs (9 atoms, spin-polarised): from 64 s (36 k-points, light settings) to 3.6 min (30 k-points) on 4 vCPUs (Intel Xeon), summing to 8.3 min.", "r²SCAN+rVV10 single point, 7 runs (spin-polarised): from 20 s (18 atoms, 18 k-points, light settings) to 7.2 min (18 atoms, 24 k-points, light settings) on 16 vCPUs (Intel Xeon), summing to 13 min.", "r²SCAN+rVV10 relaxation, 5 runs (spin-polarised): from 62 s (9 atoms, 120 k-points, 2 steps) to 5.8 min (18 atoms, 72 k-points, 2 steps) on 16 vCPUs, summing to 14 min.", "r²SCAN+rVV10 relaxation, 2 runs (18 atoms, spin-polarised): 22 min (72 k-points, 2 steps) and 75 min (30 k-points, 22 steps) on 32 vCPUs (Intel Xeon).", "r²SCAN+rVV10 relaxation, with its SCF unconverged, 2 runs (18 atoms, spin-polarised): 13 min (72 k-points) and 33 min (30 k-points, 5 steps) on 16 vCPUs (Intel Xeon).", "r²SCAN+rVV10 single point with band energies, 3 runs (18 atoms, 72 k-points, spin-polarised): from 9.0 min (bands at 30 k-points) to 15 min (bands at 32 k-points) on 32 vCPUs (Intel Xeon), summing to 36 min.", "r²SCAN+rVV10 single point with band energies (18 atoms, 18 k-points, bands at 12 k-points, spin-polarised): 9.9 min on 16 vCPUs (Intel Xeon).", "r²SCAN+rVV10+SOC single point with band energies, 2 runs (18 atoms, 18 k-points): 18 min (bands at 12 k-points) and 1.7 h (with a search for the band edges over many further k-points) on 16 vCPUs (Intel Xeon).", "Together these used 125 vCPU-hours."]}}